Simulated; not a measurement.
{"formula": "Ti2AlC", "space_group": "P6_3/mmc", "property": "pair of antisites", "of": {"defect": "Al and Ti on each other's sites", "charge": 0}, "method": {"name": "r²SCAN supercell, relaxed in a fixed cell", "program": "dft", "known_error": "It wasn't checked against measurement; in seven tests a larger cell changed it by up to 0.34 eV, and may change it by more where the two atoms aren't neighbours or leave their sites."}, "notes": ["Two nearby atoms of unlike elements, from among Al and Ti, were exchanged in a supercell of 96 atoms that repeats every 10.6 Å, and all atoms were relaxed in the fixed cell."], "values": {"energy_to_exchange_two_nearby_atoms_eV": 3.07}, "structure": {"cell": {"a": 3.055, "c": 13.717}, "sites": [["Ti", "4f", "1/3", "2/3", 0.5834], ["Al", "2c", "1/3", "2/3", 0.25], ["C", "2a", 0, 0, 0]], "relaxed_in": "r²SCAN", "starting_structure": "a calculated one from the Materials Project"}, "ground_state": {"method": "r²SCAN", "program": "dft", "energy_above_hull_meV_per_atom": 0, "magnetic_order": "none"}, "notes_on_the_results": {"notes": ["The pair is Al–Ti (2.89 Å), whose exchange takes 3.07 eV.", "The mean distance to the atoms that were nearest to each site goes from 2.97 to 2.96 Å with Ti on Al's site and from 2.10 to 2.10 Å with Al on Ti's site.", "A learned potential (PET-OMat) gave DFT its first guess, and found no other low minimum by pushing the atoms around this pair, leaving aside any in which it goes back."]}, "run_times": {"this_property": ["The learned potential PET-OMat, relaxations of a supercell with an antisite pair (96 atoms, 1 defect position): 24 s on 16 vCPUs (Intel Xeon).", "r²SCAN relaxation in a fixed cell, 2 runs (96 atoms, 18 k-points): 6.3 min (4 steps) and 9.3 min (5 steps) on 16 vCPUs.", "r²SCAN single point, 2 runs (96 atoms): 7.7 min (18 k-points, spin-polarised) and 46 min (180 k-points) on 16 vCPUs (Intel Xeon).", "r²SCAN single point, 2 runs (8 atoms): 6 s (2,160 k-points) and 7 s (216 k-points) on 4 vCPUs.", "Together these used 18 vCPU-hours.", "Its runs, timed or not, include those on the perfect crystal."]}}